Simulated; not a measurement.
{"formula": "Ba8Zr3Sb4O24", "space_group": "I4/mmm", "property": "phonon spectrum", "method": {"name": "harmonic phonons by finite displacements in r²SCAN", "program": "The DFT code for the forces and phonopy 4.13 for the interpolation, with our own scripts for the force constants and sums", "known_error": "In our tests of r²SCAN on insulators without moments, the highest optical frequency at Γ, without any longitudinal shift, was typically 1.3% from the measured one (91 crystals) and the entropy at 298 K 1.2% (62), with nine in ten within about 6 and 4%, but one soft polar mode was 30% too low."}, "notes": ["The force constants are from frozen waves at 4 distinct wavevectors, on a superlattice that is at least 16 Å across.", "The LO–TO splitting is from Born charges and ε∞ found by perturbation theory with r²SCAN.", "The sums over the modes are given whether or not the crystal survives to each temperature, and leave out anharmonicity and thermal expansion.", "An instability between the calculated wavevectors could be missed, as could a weak one to a uniform strain.", "The Debye temperature is that of a Debye spectrum with the same mean frequency, and can lie far from the usual one, which rests on the sound waves.", "The dispersion's lines are in the reciprocal axes of the conventional cell, and run from Γ up to the wave that doubles the primitive cell. A point with * is interpolated, which is least sure for the lowest branches, and can make a real mode imaginary. At ζ = 0 the longitudinal modes have their shift for that direction. Only the lowest and the highest modes are listed, and … stands for the rest.", "Wavevectors q are in the reciprocal axes of the conventional cell.", "The values leave out spin–orbit coupling.", "The remaining notes are on the crystal's structure and ground state.", "The gap in r²SCAN is typically 20 to 30% too narrow, by our tests."], "values": {"has_imaginary_modes": false, "highest_frequency_cm-1": 800, "optical_frequencies_at_gamma_cm-1": [71, 74, 74, 75, 91, 91, 92, 96, 97, 98, 98, 99, 101, 101, 102, 102, 107, 110, 112, 117, 117, 117, 118, 118, 118, 130, 135, 135, 137, 140, 142, 142, 155, 155, 164, 168, 174, 174, 189, 189, 189, 207, 215, 221, 221, 228, 228, 245, 245, 245, 247, 252, 252, 256, 257, 257, 265, 269, 269, 272, 272, 281, 284, 289, 289, 301, 314, 317, 321, 321, 328, 328, 331, 348, 354, 354, 360, 360, 363, 363, 366, 381, 386, 386, 434, 440, 440, 442, 442, 447, 501, 525, 533, 544, 547, 547, 548, 550, 550, 558, 558, 565, 576, 633, 669, 679, 715, 719, 719, 720, 732, 741, 755, 795], "frequencies_at_zone_boundary_cm-1": {"q = (0, 0, 1)": [58, 58, 63, 63, 73, 74, 85, 85, 96, 96, 96, 97, 99, 99, 102, 104, 104, 104, 104, 104, 108, 109, 111, 117, 117, 124, 126, 126, 130, 130, 131, 134, 137, 142, 142, 151, 152, 152, 171, 171, 175, 185, 185, 190, 214, 214, 227, 229, 238, 238, 241, 245, 248, 248, 248, 248, 258, 258, 261, 264, 269, 269, 269, 275, 282, 282, 282, 291, 291, 301, 304, 304, 327, 327, 349, 349, 361, 361, 361, 363, 366, 376, 376, 381, 381, 391, 426, 428, 431, 431, 451, 451, 455, 516, 528, 536, 547, 547, 550, 553, 553, 554, 556, 556, 576, 577, 667, 676, 705, 712, 715, 719, 719, 729, 744, 761, 800], "q = (1/2, 0, 1/2)": [61, 66, 69, 71, 72, 73, 81, 89, 90, 90, 91, 95, 98, 99, 103, 107, 109, 110, 111, 111, 112, 114, 116, 120, 122, 125, 132, 133, 141, 148, 149, 149, 150, 153, 160, 164, 164, 164, 173, 175, 179, 184, 188, 190, 190, 201, 204, 213, 223, 226, 230, 238, 242, 243, 251, 253, 253, 258, 266, 269, 271, 271, 276, 279, 282, 296, 297, 305, 307, 313, 320, 320, 321, 330, 339, 339, 340, 345, 350, 362, 363, 373, 376, 378, 383, 405, 421, 430, 438, 438, 438, 442, 449, 503, 514, 519, 526, 549, 550, 550, 555, 556, 563, 575, 593, 594, 651, 670, 706, 715, 719, 723, 725, 742, 750, 754, 797], "q = (1/2, 1/2, 0)": [67, 73, 73, 76, 80, 81, 81, 83, 84, 86, 87, 88, 98, 101, 102, 104, 104, 105, 110, 110, 115, 115, 117, 127, 136, 137, 145, 147, 149, 150, 151, 161, 161, 161, 166, 169, 170, 175, 175, 179, 181, 184, 185, 186, 190, 193, 199, 202, 223, 224, 229, 230, 231, 239, 251, 251, 252, 252, 261, 261, 265, 274, 278, 282, 289, 302, 304, 306, 313, 314, 316, 320, 327, 327, 331, 338, 346, 349, 351, 359, 359, 368, 374, 376, 380, 416, 425, 432, 432, 434, 436, 442, 444, 488, 489, 492, 526, 531, 549, 562, 567, 574, 574, 582, 587, 590, 654, 669, 707, 714, 719, 724, 740, 744, 751, 752, 799]}, "dispersion_cm-1": {"(ζ, 0, 0)": {"ζ = 0": [0, 0, 0, 71, 74, 74, 75, 91, 91, 92, 96, 97, 98, 98, 99, 101, 101, 102, 102, 107, 110, "…", 732, 738, 741, 755, 795], "ζ = 1/2*": [60, 62, 70, 73, 73, 76, 80, 84, 88, 90, 93, 98, 99, 100, 104, "…", 729, 737, 750, 754, 798], "ζ = 1": [58, 58, 63, 63, 73, 74, 85, 85, 96, 96, 96, 97, 99, 99, 102, 103, 103, 104, 104, 104, 108, 109, "…", 719, 719, 729, 744, 761, 800]}, "(ζ, ζ, 0)": {"ζ = 0": [0, 0, 0, 71, 74, 74, 75, 91, 91, 92, 96, 97, 98, 98, 99, 101, 101, 102, 102, 107, 110, "…", 732, 738, 741, 755, 795], "ζ = 1/4*": [47, 47, 72, 74, 75, 78, 80, 87, 88, 89, 91, 92, 97, 98, 104, "…", 736, 741, 746, 753, 797], "ζ = 1/2": [67, 73, 73, 76, 80, 81, 81, 83, 84, 86, 87, 88, 98, 101, 102, "…", 740, 744, 751, 752, 799]}, "(0, 0, ζ)": {"ζ = 0": [0, 0, 0, 71, 74, 74, 75, 91, 91, 92, 96, 97, 98, 98, 99, 101, 101, 102, 102, 108, 110, 112, "…", 720, 741, 751, 755, 795], "ζ = 1/2*": [34, 34, 59, 72, 73, 73, 75, 88, 88, 93, 97, 97, 97, 97, 101, 101, 101, 105, 108, 110, "…", 720, 737, 743, 759, 798], "ζ = 1": [58, 58, 63, 63, 73, 74, 85, 85, 96, 96, 96, 97, 99, 99, 102, 103, 103, 104, 104, 104, 108, 109, "…", 719, 719, 729, 744, 761, 800]}}, "density_of_states": {"bin_width_cm-1": 40, "percent_of_modes": [0, 5, 15, 10, 8, 6, 9, 8, 7, 5, 4, 2, 2, 5, 4, 0, 2, 3, 4, 1]}, "mean_frequency_cm-1": 306, "mean_frequency_by_element_cm-1": {"Ba": 106, "Zr": 233, "Sb": 240, "O": 393}, "debye_temperature_of_the_mean_frequency_K": 587, "widest_gap_cm-1": 34, "branch_groups": [{"branches": 93, "range_cm-1": [0, 459], "kinetic_energy_percent": {"O": 53, "Ba": 26, "Sb": 12}}, {"branches": 23, "range_cm-1": [488, 761], "kinetic_energy_percent": {"O": 96}}, {"branches": 1, "range_cm-1": [795, 800], "kinetic_energy_percent": {"O": 97}}], "zero_point_energy_meV_per_atom": 57.0, "vibrational_free_energy_meV_per_atom": {"50 K": 57, "100 K": 55, "200 K": 43, "298 K": 22, "600 K": -77, "1000 K": -266}, "vibrational_entropy_J_per_K_mol_atoms": {"50 K": 1.8, "100 K": 6.6, "200 K": 16.0, "298 K": 23.4, "600 K": 38.9, "1000 K": 51.2}, "isochoric_heat_capacity_J_per_K_mol_atoms": {"50 K": 4.2, "100 K": 10.0, "200 K": 16.9, "298 K": 20.2, "600 K": 23.5, "1000 K": 24.4}, "isochoric_specific_heat_at_298_K_J_per_g_K": 0.352, "mean_on_site_force_constant_N_per_m": {"Ba": 106, "Zr": 342, "Sb": 571, "O": 179}, "rms_displacement_along_one_axis_at_298_K_Å": {"Ba": 0.079, "Zr": 0.055, "Sb": 0.052, "O": 0.087}, "rms_displacement_along_one_axis_at_0_K_Å": {"Ba": 0.036, "Zr": 0.031, "Sb": 0.028, "O": 0.059}, "rms_displacement_by_axis_at_298_K_Å": {"Ba": {"c": 0.08, "perpendicular to c": 0.079}, "Zr": {"c": 0.055, "perpendicular to c": 0.055}, "Sb": {"c": 0.052, "perpendicular to c": 0.052}, "O": {"c": 0.087, "perpendicular to c": 0.087}}}, "structure": {"cell": {"a": 8.278, "c": 16.678}, "sites": [["Ba", "16m", 0.2332, 0.2332, 0.3819], ["Zr", "2a", 0, 0, 0], ["Zr", "4d", 0, 0.5, 0.25], ["Sb", "4c", 0, 0.5, 0], ["Sb", "4e", 0, 0, 0.2426], ["O", "4e", 0, 0, 0.1251], ["O", "4e", 0, 0, 0.3576], ["O", "8g", 0, 0.5, 0.1237], ["O", "8i", 0.2528, 0, 0], ["O", "8j", 0.2295, 0.5, 0], ["O", "16n", 0, 0.2458, 0.2438]], "relaxed_in": "r²SCAN", "starting_structure": "a calculated one from the Materials Project"}, "ground_state": {"method": "r²SCAN", "program": "dft", "energy_above_hull_meV_per_atom": 0, "magnetic_order": "none"}, "notes_on_the_results": {"notes": ["The optical frequencies at Γ are without the shift of the longitudinal modes, which takes none above the highest.", "The zone's boundary is listed only where a wave doubles the cell. The softest mode there has 69% of its kinetic energy on Ba and 14% on Sb, and moves the atoms mostly perpendicular to c."]}, "run_times": {"this_property": ["r²SCAN single point, 80 runs: from 32 s (39 atoms, 32 k-points) to 9.3 min (78 atoms, 16 k-points) on 4 vCPUs, summing to 2.9 h.", "r²SCAN single point, 7 runs (78 atoms, 16 k-points): 4 s each on one H100 GPU, summing to 26 s.", "r²SCAN single point, 7 runs (78 atoms, 16 k-points): 27 s to 1.9 min each on 16 vCPUs, summing to 5.5 min.", "r²SCAN DFPT permittivity and Born charges with their ground state (39 atoms, 16 k-points, further k-points of its own for the field's response): 24 s on 16 vCPUs (AMD EPYC).", "phonopy, phonon spectrum and thermal properties from given force constants (39 atoms): 12 s on 4 vCPUs (AMD EPYC).", "phonopy, phonon density of states from given force constants (39 atoms): 5 s on 4 vCPUs (AMD EPYC).", "phonopy, phonon dispersion from given force constants (39 atoms): 2 s on 4 vCPUs (AMD EPYC).", "Together these used 13 vCPU-hours and 26 s of an H100."]}}